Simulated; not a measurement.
{"material": "amorphous SiO₂/largely crystalline HfO₂ with an oxide layer of Ho, at 3.6×10¹⁴ cations/cm²", "family": "thinner and thicker dipole layers between amorphous silica and largely crystalline hafnia", "design": {"dopant": "Ho", "codopant": null, "share": 50, "cations": 4}, "added_cations_1e14_per_cm2": {"Ho": 3.63}, "method": "Learned potentials made this structure. NEP89 quenched the two films, and PET-MAD relaxed them, and then, with every mass set to 25 u, melted the middle of the stack at 5000 K, held it at 3200 K for 4.5 ps, cooled it to 1400 K in 9 ps and then to 100 K, and relaxed it. r²SCAN in our DFT code at 500 eV (PAW, Γ point, dipole correction) then relaxed it for up to 12 steps, towards 0.12 eV/Å. Atoms tagged 0 stayed where the potentials put them, and those tagged 2 moved as one body. The undoped stacks' and crystalline oxides' values were calculated beforehand in our DFT code, with the same PAW files. A threshold shift is the vacuum step of a blank, which is the same stack with a layer of HfO₂, less this stack's. The learned potential is poor for open 4f shells, so it melted Y in place of Ho, and only the DFT relaxation tells the two apart. There Ho is trivalent, with its 4f electrons held in the core, so their levels are left out of the gap. The blank's layer has as many cations as this one. What HSE06 adds to the blank is taken from a blank with eight. No cell was tested for whether bonds still join the silica to the hafnia.", "check_against_measurements": "At this dose the method failed its check. With La, Al and Y, mean shifts from the blank were 0.165 V off, where predicting no shift gives 0.166, though the three came out in the measured order. From the stack with no layer, which wasn't the check's zero, they were 0.05 V off. The measured values were interpolated or scaled from other doses, and the other elements and quantities are unchecked at this one. No measured shift was compared for Ho.", "limits": "There is no silicon channel, gate metal or fixed charge, and the layer was put at the interface by hand. The potentials have no explicit long-range electrostatics. PET-MAD's energies favour large dipoles more than r²SCAN's do, so it probably exaggerates differences between layers. The slab's free faces can set its gap. The melt's height is fixed by an assumed volume for each oxide, which the added thickness mostly repeats.", "note": "This is one small glass. Its step scatters from glass to glass by 0.6 to 1.2 V, depending on the layer, so only the mean of many is a prediction. A state's shares are as our DFT code divides it among the atoms, and another division would give other shares.", "caution": "Some of these results are doubtful; see the notes after them.", "zero_of_the_shifts": "The blank only adds HfO₂ to HfO₂, which should shift nothing, yet its vacuum step lies 0.21 ± 0.05 V from that of the stack with no layer, for an unknown cause. So the zero of these shifts is unsure by about that much, and those from the blank were mostly more negative than the measured ones. This layer's mean shift is negative from the blank and positive from the stack with no layer, so the calculation doesn't show which way it moves a threshold.", "threshold_shift_of_all_cells_V": {"mean": -0.063, "standard_error": 0.062, "cells": 128, "mean_from_the_stack_with_no_layer": 0.15}, "r2SCAN": {"vacuum_step_hafnia_less_silica_eV": -0.574, "slab_gap_eV": 3.967, "highest_filled_state_shares": {"O": 0.96, "Si": 0.0, "Hf": 0.04, "Ho": 0.0}, "lowest_empty_state_shares": {"O": 0.46, "Si": 0.0, "Hf": 0.54, "Ho": 0.0}, "threshold_shift_V": -0.111, "largest_force_left_eV_per_angstrom": 0.216, "dopants": {"Ho": {"effective_coordination_number": 5.17, "oxygen_bond_angstrom": 2.249, "share_of_its_oxygens_on_Si": 0.82, "share_of_its_oxygens_on_Hf": 0.47}}, "Si_O_Si_bridges": 39, "oxygens_on_one_Si": 18, "O_O_bonds": 0}, "structure_from_the_learned_potentials": {"cell_angstrom": [10.5, 10.5, 28.0], "elements": "O O O Si O Si Si Si O O O O O O Si O Si Si O O O O O O Si O Si O O Si Si Si O Si O O O Si Si O O O O O O O O Si O O O Si O Si O O O O O O Si O Si O Si O Si O Si O Si O O O O O O O Hf O O O O O O Hf Hf Hf O Hf O Hf O O Hf O O O O O O O O O O Hf O O Hf O O O O Hf O Hf Hf O O O O Hf O Hf O O Hf O O O Hf Hf O O Hf Hf Hf Hf O Hf Hf O O Hf O O O O O Ho Ho O Ho Ho", "tags": "1010001111111110011110001100010101011111001110111010111000000010011100001121121121221222111112221212112112221122111122222121122111112122222122211111111111", "positions_angstrom": [[4.381, 2.308, 16.368], [4.009, 0.845, 5.781], [9.712, 8.441, 16.938], [4.506, 9.771, 5.896], [3.148, 3.468, 6.248], [2.521, 4.906, 6.845], [4.525, 6.081, 9.039], [8.369, 3.049, 8.99], [6.166, 7.784, 14.414], [8.732, 1.734, 15.022], [9.343, 9.696, 14.641], [4.852, 3.521, 13.949], [3.548, 6.811, 10.104], [2.605, 5.824, 15.199], [8.021, 0.269, 14.645], [4.399, 2.02, 8.141], [7.486, 9.611, 6.088], [5.267, 3.017, 9.211], [7.285, 0.305, 13.224], [4.997, 2.368, 10.687], [1.517, 1.525, 12.494], [7.993, 0.663, 5.946], [10.472, 0.589, 6.331], [8.596, 8.468, 5.673], [0.98, 8.102, 11.798], [6.109, 5.671, 12.948], [9.773, 7.464, 6.229], [3.448, 8.718, 5.185], [9.188, 4.302, 8.359], [2.351, 0.234, 13.042], [3.411, 1.947, 6.844], [8.618, 7.346, 11.361], [0.634, 7.739, 5.34], [6.278, 4.238, 13.657], [2.069, 1.305, 7.502], [4.486, 7.548, 12.362], [9.978, 7.632, 12.307], [9.864, 8.316, 15.356], [1.86, 6.896, 16.177], [8.681, 3.104, 10.564], [2.666, 6.396, 6.137], [0.243, 10.16, 8.726], [8.926, 8.258, 10.032], [5.308, 4.696, 9.433], [0.651, 6.041, 16.817], [9.349, 5.873, 6.156], [5.855, 9.826, 9.824], [3.424, 6.481, 11.676], [0.961, 8.184, 10.189], [8.902, 1.745, 8.225], [6.795, 2.88, 8.719], [9.834, 4.478, 6.87], [7.39, 3.56, 12.678], [8.673, 4.153, 11.802], [1.905, 6.836, 12.251], [1.863, 9.152, 7.025], [10.144, 7.732, 7.806], [6.03, 9.548, 5.315], [9.42, 3.087, 6.065], [0.948, 4.583, 7.019], [9.185, 1.55, 6.624], [3.348, 5.159, 8.202], [5.985, 7.268, 12.907], [7.209, 9.273, 7.65], [2.166, 7.961, 5.911], [1.601, 9.393, 12.504], [10.283, 8.627, 9.148], [8.498, 5.719, 11.255], [1.078, 0.036, 7.386], [4.611, 9.432, 7.494], [5.838, 8.989, 8.448], [5.655, 7.423, 8.837], [3.872, 0.491, 12.536], [0.405, 4.408, 19.156], [1.706, 4.342, 22.763], [10.044, 4.094, 12.626], [5.508, 5.964, 16.974], [4.145, 0.832, 22.812], [10.296, 9.577, 18.465], [7.032, 4.571, 15.086], [1.741, 2.595, 20.806], [9.507, 2.683, 17.788], [1.705, 0.841, 22.759], [6.957, 7.836, 22.763], [0.151, 1.009, 19.241], [5.582, 4.336, 21.289], [0.334, 4.338, 21.287], [8.25, 6.085, 22.387], [8.321, 5.395, 17.361], [8.053, 1.833, 18.967], [7.036, 7.95, 17.162], [8.449, 3.47, 16.25], [1.666, 2.538, 16.421], [4.147, 4.334, 22.813], [5.582, 0.834, 21.29], [9.395, 0.837, 22.815], [3.026, 1.707, 18.5], [1.743, 9.586, 20.805], [3.556, 4.932, 11.882], [9.398, 4.336, 22.813], [0.559, 7.842, 19.173], [8.574, 7.348, 19.129], [9.714, 2.589, 20.997], [7.028, 10.443, 15.883], [5.514, 4.523, 19.17], [8.249, 9.584, 22.389], [9.719, 9.59, 20.999], [4.466, 2.584, 21.0], [6.361, 9.807, 17.584], [4.469, 9.958, 17.075], [6.992, 6.087, 20.804], [9.717, 6.087, 20.994], [2.884, 7.396, 17.301], [4.846, 2.702, 18.279], [5.393, 7.567, 19.152], [2.915, 0.571, 16.68], [8.248, 2.586, 22.39], [4.467, 9.583, 20.997], [6.993, 9.581, 20.806], [6.957, 4.338, 22.76], [1.707, 7.835, 22.757], [4.076, 6.158, 18.306], [1.743, 6.083, 20.801], [7.105, 6.636, 15.7], [0.977, 7.858, 15.09], [4.467, 6.084, 20.997], [0.331, 0.84, 21.29], [5.9, 1.005, 19.046], [2.044, 3.63, 14.023], [1.274, 10.215, 17.317], [10.106, 6.202, 18.477], [1.142, 2.612, 18.481], [9.399, 7.834, 22.81], [8.315, 10.478, 18.381], [0.334, 7.836, 21.285], [5.585, 7.834, 21.29], [2.998, 6.084, 22.385], [2.997, 2.586, 22.388], [4.147, 7.834, 22.814], [6.992, 6.373, 18.699], [2.998, 9.583, 22.387], [6.991, 2.585, 20.807], [6.954, 0.835, 22.76], [3.216, 3.822, 15.641], [7.202, 7.873, 11.983], [2.242, 0.416, 14.674], [9.0, 6.994, 14.881], [10.043, 4.039, 15.272], [6.946, 2.762, 17.594], [0.438, 2.168, 14.396], [0.5, 5.498, 14.008], [3.287, 4.355, 17.701], [5.848, 0.414, 11.591], [3.381, 2.906, 12.284]]}, "structure_after_r2SCAN": {"cell_angstrom": [10.5, 10.5, 28.0], "elements": "O O O Si O Si Si Si O O O O O O Si O Si Si O O O O O O Si O Si O O Si Si Si O Si O O O Si Si O O O O O O O O Si O O O Si O Si O O O O O O Si O Si O Si O Si O Si O Si O O O O O O O Hf O O O O O O Hf Hf Hf O Hf O Hf O O Hf O O O O O O O O O O Hf O O Hf O O O O Hf O Hf Hf O O O O Hf O Hf O O Hf O O O Hf Hf O O Hf Hf Hf Hf O Hf Hf O O Hf O O O O O Ho Ho O Ho Ho", "tags": "1010001111111110011110001100010101011111001110111010111000000010011100001121121121221222111112221212112112221122111122222121122111112122222122211111111111", "positions_angstrom": [[4.536, 2.305, 16.278], [4.009, 0.845, 5.781], [9.825, 8.514, 16.8], [4.506, 9.771, 5.896], [3.148, 3.468, 6.248], [2.521, 4.906, 6.845], [4.541, 6.083, 9.03], [8.367, 3.051, 8.98], [6.242, 8.105, 14.403], [8.911, 1.698, 14.924], [9.428, 9.646, 14.458], [4.921, 3.547, 13.918], [3.57, 6.802, 10.104], [2.693, 5.798, 15.111], [8.153, 0.262, 14.538], [4.399, 2.02, 8.141], [7.486, 9.611, 6.088], [5.285, 3.024, 9.187], [7.374, 0.362, 13.138], [5.042, 2.388, 10.668], [1.623, 1.505, 12.461], [7.993, 0.663, 5.946], [10.472, 0.589, 6.331], [8.596, 8.468, 5.673], [1.035, 8.07, 11.759], [6.231, 5.88, 13.464], [9.773, 7.464, 6.229], [3.448, 8.718, 5.185], [9.188, 4.302, 8.359], [2.46, 0.203, 12.975], [3.411, 1.947, 6.844], [8.65, 7.382, 11.327], [0.634, 7.739, 5.34], [6.352, 4.258, 13.716], [2.069, 1.305, 7.502], [4.541, 7.523, 12.363], [10.023, 7.629, 12.258], [9.922, 8.285, 15.232], [1.957, 6.889, 16.073], [8.679, 3.116, 10.549], [2.666, 6.396, 6.137], [0.243, 10.16, 8.726], [8.939, 8.323, 10.021], [5.337, 4.701, 9.386], [0.748, 6.041, 16.723], [9.349, 5.873, 6.156], [5.875, 9.829, 9.817], [3.481, 6.463, 11.676], [0.99, 8.146, 10.146], [8.902, 1.745, 8.225], [6.803, 2.88, 8.669], [9.834, 4.478, 6.87], [7.327, 3.742, 12.544], [8.68, 4.24, 11.726], [1.951, 6.794, 12.215], [1.863, 9.152, 7.025], [10.144, 7.732, 7.806], [6.03, 9.548, 5.315], [9.42, 3.087, 6.065], [0.948, 4.583, 7.019], [9.185, 1.55, 6.624], [3.348, 5.159, 8.202], [6.026, 7.432, 12.968], [7.209, 9.273, 7.65], [2.166, 7.961, 5.911], [1.707, 9.363, 12.425], [10.3, 8.63, 9.144], [8.481, 5.774, 11.125], [1.078, 0.036, 7.386], [4.611, 9.432, 7.494], [5.838, 8.989, 8.448], [5.655, 7.423, 8.837], [3.981, 0.482, 12.475], [0.582, 4.346, 19.061], [1.892, 4.295, 22.653], [10.026, 4.221, 12.571], [5.58, 5.925, 16.807], [4.331, 0.786, 22.703], [10.477, 9.526, 18.358], [7.18, 4.428, 15.111], [1.927, 2.548, 20.696], [9.698, 2.591, 17.726], [1.891, 0.795, 22.649], [7.144, 7.789, 22.654], [0.36, 0.939, 19.143], [5.769, 4.289, 21.18], [0.52, 4.291, 21.178], [8.437, 6.038, 22.278], [8.512, 5.259, 17.381], [8.239, 1.768, 18.896], [7.181, 7.866, 17.011], [8.635, 3.42, 16.218], [1.823, 2.467, 16.345], [4.334, 4.288, 22.704], [5.768, 0.787, 21.181], [9.581, 0.79, 22.705], [3.218, 1.645, 18.402], [1.929, 9.539, 20.695], [3.722, 4.93, 11.878], [9.584, 4.29, 22.703], [0.71, 7.782, 19.059], [8.722, 7.316, 19.023], [9.9, 2.542, 20.888], [7.217, 10.44, 15.82], [5.671, 4.489, 19.045], [8.435, 9.537, 22.279], [9.905, 9.543, 20.89], [4.652, 2.537, 20.89], [6.562, 9.738, 17.497], [4.678, 9.922, 16.977], [7.179, 6.04, 20.694], [9.903, 6.04, 20.884], [3.004, 7.364, 17.188], [5.041, 2.649, 18.187], [5.549, 7.524, 19.026], [3.111, 0.507, 16.606], [8.434, 2.54, 22.28], [4.653, 9.536, 20.887], [7.18, 9.534, 20.696], [7.143, 4.292, 22.65], [1.893, 7.788, 22.647], [4.206, 6.14, 18.202], [1.93, 6.036, 20.691], [7.068, 6.63, 15.483], [1.033, 7.799, 14.961], [4.654, 6.037, 20.887], [0.518, 0.793, 21.18], [6.07, 0.946, 18.958], [2.134, 3.61, 13.963], [1.491, 10.127, 17.229], [10.249, 6.126, 18.414], [1.333, 2.554, 18.409], [9.585, 7.788, 22.7], [8.487, 10.429, 18.31], [0.52, 7.789, 21.175], [5.772, 7.787, 21.18], [3.184, 6.037, 22.276], [3.183, 2.539, 22.279], [4.333, 7.787, 22.704], [7.165, 6.329, 18.563], [3.185, 9.536, 22.278], [7.177, 2.538, 20.697], [7.14, 0.788, 22.65], [3.305, 3.8, 15.605], [7.231, 7.875, 11.962], [2.378, 0.375, 14.606], [9.038, 6.952, 14.811], [10.236, 3.968, 15.243], [7.126, 2.688, 17.533], [0.617, 2.088, 14.409], [0.578, 5.451, 13.999], [3.391, 4.327, 17.638], [5.923, 0.478, 11.539], [3.458, 2.906, 12.285]]}, "notes_on_the_results": {"known_limit": "Where our DFT code holds a lanthanide's 4f shell in the core, it uses pslibrary's PAW files with an added f projector. That projector was set by agreement with VASP, so a repeat in VASP isn't wholly independent. "}, "run_times": ["melt and quench of 2 cells with the learned potential PET-MAD, 64 runs (154 atoms): 1,901 to 5,498 s each on 4 vCPUs (AMD EPYC, Intel Xeon).", "r²SCAN relaxation in our DFT code, 128 runs (154 atoms): 103 to 530 s each on 16 vCPUs (AMD EPYC, Intel Xeon).", "HSE06 single point in our DFT code, 4 runs (154 atoms): 610 to 1,066 s each on 16 vCPUs (AMD EPYC, Intel Xeon)."]}